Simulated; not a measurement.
{"formula": "NiMnTe", "space_group": "F-43m", "property": "orbital make-up of the electronic states", "method": {"name": "r²SCAN, with Löwdin's projections of the states", "program": "our DFT code", "known_error": "In our tests on 61 crystals, our DFT code and VASP agreed within 0.05 eV on a centre and 1 point on a share nine times in ten, but another choice of orbitals often changes a share by 10 to 60% of itself, and typically moves a centre by 0.1 eV, or by 0.3 for an early metal's d and 0.7 for a metal's p."}, "notes": ["Our DFT code projects the states on free atoms' orbitals, made orthogonal by Löwdin's method, and our own script averages over energy, so counts and shares are approximate.", "A shell's centre is the mean energy of the middle 80% of its filled states, over all its element's atoms, and its marks are the means around their 10% and 90% points. Its count includes its share of the bonds, so a formally empty shell has one too.", "Energies are from the Fermi level, and states are counted down to −12 eV, or −17 for Te 5s and Te 5p. A shell may have gaps between its marks, so its centre is a mean and needn't be a level. Weight in a distant band can pull a mark far out, and the centre too.", "Densities of states are of both spins, and are converged to about 5%, except beside narrow peaks and in dips. Those at the Fermi level are averaged over about 0.1 eV, so beside a steep edge they take in its tail.", "The rest of the states lies in shells that aren't named, such as most elements' outer s, or in no orbital, as between the atoms. Most metals' empty p shells aren't projected on, so their neighbours' counts and shares take in part of that weight.", "These states are calculated without spin–orbit coupling, which would split Te 5p.", "The remaining notes are on the crystal's structure and ground state.", "r²SCAN can give a metal moments that are too large, or that the real one lacks, and can choose the wrong order.", "r²SCAN's large moments on Mn made several metals' volumes over 5% too large in our tests."], "caution": "The crystal's structure or ground state is in some doubt; see the notes after the results.", "values": {"filled_shells": {"Ni 3d": {"electrons_per_atom": 9.0, "centre_eV": -2.5, "lower_mark_eV": -4.3, "upper_mark_eV": -1.6}, "Mn 3d": {"electrons_per_atom": 5.5, "centre_eV": -3.59, "lower_mark_eV": -5.2, "upper_mark_eV": -1.9}, "Te 5s": {"electrons_per_atom": 1.8, "centre_eV": -13.2, "lower_mark_eV": -13.8, "upper_mark_eV": -9.4}, "Te 5p": {"electrons_per_atom": 4.7, "centre_eV": -5.11, "lower_mark_eV": -7.2, "upper_mark_eV": -1.5}}, "states_at_the_fermi_level_per_eV_per_atom": 0.035, "mean_states_per_eV_per_atom_in_ranges_from_the_fermi_level": {"−1.5 to 0 eV": 0.35, "−0.3 to 0 eV": 0.13, "0 to 0.3 eV": 0.076, "0 to 1.5 eV": 0.59}, "shares_at_the_fermi_level_percent": {"Te 5p": 49, "Ni 3d": 39, "Mn 3d": 7, "Te 5s": 1, "the rest": 5}, "states_at_the_fermi_level_per_eV_per_atom_of_its_element": {"Ni 3d": 0.04, "Mn 3d": 0.007, "Te 5s": 0.001, "Te 5p": 0.051}}, "structure": {"cell": {"a": 5.99}, "sites": [["Ni", "4a", 0, 0, 0], ["Mn", "4c", 0.25, 0.25, 0.25], ["Te", "4d", 0.75, 0.75, 0.75]], "relaxed_in": "r²SCAN", "starting_structure": "a calculated one from the Alexandria database"}, "ground_state": {"method": "r²SCAN", "program": "our DFT code", "energy_above_hull_meV_per_atom": 80, "magnetic_order": "ferromagnetic", "kind_of_order_is_decided_in_this_method": false}, "notes_on_the_results": {"notes": ["Within 1.5 eV of the Fermi level the density of states, per eV and atom and averaged over about 0.1 eV, is highest (1.89) at the upper end of that range. Within 1.5 eV of the Fermi level it is lowest (0.024) at +0.05 eV.", "The remaining notes are on the crystal's structure and ground state.", "The magnetic order is undecided, since the lowest states are too close to rank with confidence.", "The ground state's bands, in r²SCAN, touch or overlap only slightly, and that functional can close a real gap."]}, "run_times": {"this_property": ["Our DFT code, r²SCAN single point with density of states (3 atoms, 10×10×10 k-mesh, 19×19×19 k-mesh for the density of states, spin-polarised): 61 s on 4 vCPUs (Intel Xeon)."]}}